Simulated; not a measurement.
{"formula": "Li3MnV2Se6", "space_group": "C2/m", "property": "plasma frequency and Fermi velocity", "method": {"name": "r²SCAN", "program": "The DFT code and BoltzTraP2 26.3.1", "known_error": "In our tests on 28 metals, its plasma frequencies missed the measured ones by 13% in the median and were mostly too high, most of all in the magnets Fe and FeSn, at 1.7 and 2.6 times the measured."}, "notes": ["BoltzTraP2 interpolated the bands from 262 irreducible k-points. The sums over the Fermi surface are at 300 K, without spin–orbit coupling. The plasma frequency is Drude's, unscreened. All electrons are taken to have one mean free path λ, which isn't calculated. Correlations that make electrons heavier are left out.", "These are the figures of the magnetic order that is given, and can change much with that order.", "The remaining notes are on the crystal's structure and ground state.", "Without a U, r²SCAN can turn an insulating sulfide or selenide with moments into a metal, as r²SCAN did GaV₄S₈ in our tests, though most such metals had no gap in HSE06 either.", "r²SCAN can give a metal moments that are too large, or that the real one lacks, and can choose the wrong order."], "values": {"plasma_frequency_eV": 1.44, "rms_fermi_velocity_1e5_m_per_s": 2.54, "resistivity_times_mean_free_path_1e-16_ohm_m2": 63.3, "lowest_plasma_frequency_eV": 1.25, "highest_plasma_frequency_eV": 1.55, "resistivity_times_mean_free_path_along_best_axis_1e-16_ohm_m2": 54.1, "resistivity_times_mean_free_path_along_worst_axis_1e-16_ohm_m2": 75.0, "spin_polarisation_of_current_percent": 100}, "structure": {"cell": {"a": 16.613, "b": 3.712, "c": 7.577, "beta": 106.12}, "sites": [["Li", "2a", 0, 0, 0], ["Li", "4i", 0.334, 0, 0.6453], ["Mn", "2c", 0, 0, 0.5], ["V", "4i", 0.3212, 0, 0.1481], ["Se", "4i", 0.1652, 0, 0.607], ["Se", "4i", 0.167, 0, 0.0776], ["Se", "4i", 0.4895, 0, 0.2567]], "relaxed_in": "r²SCAN", "starting_structure": "a calculated one, made by putting other elements into a structure from the Materials Project or the Crystallography Open Database and relaxing it with the learned potential PET-OMat"}, "ground_state": {"method": "r²SCAN", "program": "dft", "energy_above_hull_meV_per_atom": 13, "magnetic_order": "ferromagnetic"}, "notes_on_the_results": {"notes": ["The plasma frequency is 1.55 eV along c, 1.49 along b and 1.25 normal to the bc plane, with a root mean square of 1.44.", "The resistivity times λ is 54.1 × 10⁻¹⁶ Ω m² at 13° from c, 64.1 along b and 75.0 at 13° from the normal to the bc plane, with a harmonic mean of 63.3.", "The mean plasma frequency is 1.44 eV for the majority spin and 0.00 eV for the minority spin, which add in squares. In these sums the two spins have 0.23 and 0.00 states per eV and atom. With one relaxation time, the current's spin polarisation is 100%, in favour of the majority spin."]}, "run_times": {"this_property": ["r²SCAN single point with band energies, 3 runs (12 atoms, 600 k-points, spin-polarised): from 29 s (bands at 112 k-points) to 1.9 min (bands at 262 k-points) on 16 vCPUs, summing to 3.9 min.", "BoltzTraP2, band interpolation and Boltzmann transport, 2 runs (12 atoms, 8 bands): 4 s (112 irreducible k-points) and 4 s (262 irreducible k-points) on 4 vCPUs (AMD EPYC).", "Together these used 63 vCPU-minutes."]}}